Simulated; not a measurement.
{"formula": "Sc2Hf3TiN6", "space_group": "C2/m", "property": "optical response and colour of a metal", "method": {"name": "r²SCAN", "program": "dft", "known_error": "In our tests on 21 metals, its reflectance near 633 nm missed the measured one by 4 percentage points in the median, but by 19 to 28 in copper, TiN and AuAl₂, and in an earlier test by 38 in VN."}, "notes": ["The spectrum is that of independent particles, without local fields or spin–orbit coupling. The free electrons' damping isn't calculated, but taken as 0.1 eV. The transitions between bands are smeared by 0.1 eV, and their lifetimes, which would smooth peaks and dips, are left out.", "A reflectance is a flat surface's at normal incidence, and the colour is that of its mirror reflection in daylight. They and ε are means over polarisations. The film is free-standing and has that mean ε, and the sunlight is AM1.5G. The sphere is far smaller than the wavelength, and a value for a range is a mean over photon energy. The dip is the lowest clear local minimum from 390 to 750 nm, and its place is only rough.", "The lowest plasmon is taken as the first energy at which ε₁ rises through zero with an ε₂ under 2, or under 5 if that zero is sharp. The strongest peak of energy loss can lie far higher."], "values": {"unscreened_plasma_energy_of_free_electrons_eV": 5.34, "least_unscreened_plasma_energy_over_polarisations_eV": 4.5, "polarisation_of_plasmon_and_onset": "in the direction in which the crystal conducts best", "lowest_plasmon_eV": 2.63, "interband_onset_eV": null, "width_of_clear_window_above_plasmon_eV": 0.0, "reflectance_percent": {"450 nm": 13, "550 nm": 74, "633 nm": 82, "650 nm": 83}, "permittivity_at_633_nm": {"ε1": -8.4, "ε2": 2.8}, "dip_in_reflectance": {"wavelength_nm": 390, "reflectance_percent": 11}, "interband_ε2": {"0.5 eV": 83, "0.75 eV": 56, "1 eV": 19, "1.25 eV": 8.6, "1.5 eV": 4.8, "2 eV": 2.2, "3 eV": 2.0, "5 eV": 5.4}, "plasmonic_quality_−ε1/ε2_at_633_nm": 3.0, "colour_CIELAB": {"L*": 88, "a*": -9, "b*": 61, "C*": 62}, "sunlight_absorbed_by_an_opaque_piece_percent": 27, "daylight_through_a_10_nm_film_percent": 75, "width_of_hyperbolic_range_eV": 0.0, "absorption_of_a_small_sphere_in_water_um2_per_um3": {"400 to 700 nm": 49, "700 to 1350 nm": 2.8}, "mean_interband_ε2_from_800_to_2500_nm": 35}, "structure": {"cell": {"a": 13.783, "b": 3.166, "c": 6.318, "beta": 103.02}, "sites": [["Sc", "4i", 0.3349, 0, 0.1699], ["Hf", "2a", 0, 0, 0], ["Hf", "4i", 0.3351, 0, 0.6638], ["Ti", "2c", 0, 0, 0.5], ["N", "4i", 0.1656, 0, 0.0865], ["N", "4i", 0.1663, 0, 0.582], ["N", "4i", 0.4994, 0, 0.7483]], "relaxed_in": "r²SCAN", "starting_structure": "a calculated one from the Alexandria database"}, "ground_state": {"method": "r²SCAN", "program": "dft", "energy_above_hull_meV_per_atom": 21, "magnetic_order": "none"}, "notes_on_the_results": {"notes": ["The free electrons' plasma energy is 5.34 eV (6.2 along b, 5.2 at 21° from c and 4.5 at 34° from a). The plasmon is given for light polarised in the direction in which the crystal conducts best. With the transitions between bands, the lowest plasmon lies at 2.63 eV, where that polarisation's ε₁ rises through zero and ε₂, with the free electrons' part, is 1.3.", "Up to 8 eV, the mean ε₂ of the transitions between bands has a local peak of 117 at 0.6 eV. For light polarised in the direction in which the crystal conducts best, the ε₂ of the transitions between bands is already over 1 at 0.3 eV, the lowest energy that is looked at, so no onset is given. It is over 1 at the plasmon, so no clear window, in which it would stay under 1, opens there.", "At 633 nm, depending on the polarisation, the reflectance runs from 80 to 84%, a contrast of 4 points.", "Between 0.5 and 5 eV, a small sphere of it in water absorbs with its most prominent peak at 2.34 eV, where its cross-section for each volume is 147 μm² per μm³ and ε is −3.5 + 1.6i for the polarisation that absorbs most. The sphere's plasmon needs ε₁ near −3.5 and a small ε₂.", "From 0.42 eV to 0.58 eV, ε₁ is negative for one polarisation and positive for another, and that is the widest of several such stretches. But to count as hyperbolic it has to be larger in size than ε₂ in both, and no such range is 0.05 eV wide. Within that stretch it comes nearest at 0.48 eV, where ε is −159 + 66i along b and 41 + 103i at 45° from a."]}, "run_times": {"this_property": ["r²SCAN single point with independent-particle optics (12 atoms, 540 k-points, 270-point k-mesh for the optics, 147 bands, k·p interpolation between the k-points): 63 s on 16 vCPUs (AMD EPYC)."]}}